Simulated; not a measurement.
{"formula": "YbOCl", "space_group": "R-3m", "property": "lattice thermal conductivity", "of": {"temperature_K": 300}, "method": {"name": "the phonons' Boltzmann equation with three-phonon, four-phonon and isotope scattering but none by spins, and wave-like tunnelling between branches, on forces from r²SCAN+rVV10", "program": "The DFT code, phono3py 4.13 and FourPhonon 1.3, with our own scripts for the force constants", "known_error": "In our test of r²SCAN+rVV10 near 300 K on 14 crystals of layers or chains, and none of molecules, it was typically a factor of 1.4 from the measured value, and mostly too high. None of those was a metal or a magnet, or held hydrogen."}, "notes": ["The conductivity is a mean over directions, for the perfect lattice as it is at 0 K, whether or not that survives to this temperature.", "The force constants were fitted to the forces in 124 randomly displaced supercells, with Born charges found by perturbation theory with PBEsol+U, on the crystal as relaxed in that, with a U of 5.4 eV on Yb.", "Across weak bonds the value is the least sure: in three layered crystals, other random supercells moved it by 11 to 24%, and the ratio of the best direction to the worst by up to 37%.", "The forces are those of the ferromagnetic state that was calculated, at 0 K. Heat that the spins carry is left out, and so is their scattering of phonons. That scattering would lower the lattice's part, above all where the spins are disordered. In our test at 300 K, MnF₂, MnO and MnTe, and NiO and Fe₂O₃ with a U, came out at 0.7 to 1.4 times their measured conductivities, but Cr₂O₃ at 3.4 times.", "The strongest bonds set the cubic forces' share, which says little of a loosely held atom.", "The carriers' medians are weighted by the heat that each mode carries, and that of the free path needn't be the product of the other two. These medians follow whichever modes still carry the heat, so more scattering can raise them.", "The carriers' speed along a direction is only its part that way, and the figures that name no direction are of the mean.", "Branches are counted from the lowest at each wavevector.", "The phonons' mesh has 2,025 wavevectors, and a listed mode's share of the heat is that of all its equivalent wavevectors together. The modes nearest Γ also stand for the longer waves that the mesh misses, so their shares, and those of the lowest frequencies, depend on the mesh.", "The grains' walls are taken to scatter every phonon. The values by axis within one grain include tunnelling.", "The crystal is taken as perfectly ordered, and any mixing of its elements on one kind of site, as in a solid solution, would usually lower the conductivity, and greatly if their masses differ widely.", "The heat capacity and the diffusivity too are the vibrations' alone.", "Wavevectors q are in the reciprocal axes of the conventional cell.", "The values leave out spin–orbit coupling.", "The remaining notes are on the crystal's structure and ground state.", "r²SCAN binds trivalent Yb too weakly, by about 0.6 eV for each Yb atom beyond its usual error, and divalent YbCl₂ by 0.4, in our tests against measurement. It also puts Yb's filled 4f levels too high, which narrows the gap of a compound of divalent Yb or closes it.", "Beside the open 4f shell of trivalent Ce, Eu or Yb, the gap in r²SCAN+rVV10 usually opens at the 4f levels, and was 4 to 8 times too narrow in our tests on five oxides.", "r²SCAN+rVV10 can choose the wrong magnetic order, or give one to a crystal that really has none."], "caution": "Some of these results are doubtful; see the notes after them.", "structure": {"cell": {"a": 3.71, "c": 27.546}, "sites": [["Yb", "6c", 0, 0, 0.1157], ["O", "6c", 0, 0, 0.1968], ["Cl", "6c", 0, 0, 0.3872]], "relaxed_in": "r²SCAN+rVV10", "starting_structure": "a calculated one from the Materials Project"}, "values": {"conductivity_W_per_m_K": 13, "conductivity_by_axis_W_per_m_K": {"a": 19, "b": 19, "c": 1.6}, "isotopically_pure_conductivity_W_per_m_K": 13, "conductivity_in_100_nm_grains_W_per_m_K": 7.9, "conductivity_by_axis_within_one_100_nm_grain_W_per_m_K": {"a": 12, "b": 12, "c": 0.54}, "frequency_below_which_heat_is_carried_in_100_nm_grains_cm-1": {"50%": 82, "90%": 146}, "percent_of_heat_by_the_lowest_three_branches_in_100_nm_grains": 74, "lattice_thermal_diffusivity_mm2_per_s": 6.7, "isochoric_heat_capacity_MJ_per_m3_K": 1.96, "heat_carriers": {"median_free_path_nm": 47, "median_speed_km_per_s": 2.4, "median_lifetime_ps": 19, "percent_of_heat_capacity_that_carries_half_the_heat": 3.3}, "heat_carriers_along_the_best_direction": {"median_speed_km_per_s": 2.0, "median_lifetime_ps": 19, "percent_of_heat_capacity_that_carries_half_the_heat": 2.4}, "heat_carriers_along_the_worst_direction": {"median_speed_km_per_s": 1.5, "median_lifetime_ps": 140, "percent_of_heat_capacity_that_carries_half_the_heat": 0.04}, "frequency_below_which_heat_is_carried_cm-1": {"50%": 65, "90%": 131}, "percent_of_heat_by_frequency_cm-1": {"0 to 20": 8, "20 to 40": 26, "40 to 60": 10, "60 to 80": 19, "80 to 100": 14, "100 to 120": 8, "120 to 140": 8, "140 to 160": 3, "over 160": 4}, "percent_of_heat_by_branch": {"1": 23, "2": 28, "3": 32, "4": 6, "5": 6, "6": 2, "7 to 18": 3}, "modes_that_carry_the_most_heat": [{"branch": 3, "at": "q = (0, 1/15, 1/3)", "equivalent_wavevectors": 6, "frequency_cm-1": 32, "speed_km_per_s": 4.5, "lifetime_ps": 100, "percent_of_heat": 3.1}, {"branch": 3, "at": "q = (1/15, 0, 0)", "equivalent_wavevectors": 6, "frequency_cm-1": 32, "speed_km_per_s": 4.5, "lifetime_ps": 75, "percent_of_heat": 2.9}, {"branch": 3, "at": "q = (0, 1/15, 2/3)", "equivalent_wavevectors": 6, "frequency_cm-1": 33, "speed_km_per_s": 4.2, "lifetime_ps": 100, "percent_of_heat": 2.1}, {"branch": 3, "at": "q = (1/15, 0, 1/3)", "equivalent_wavevectors": 6, "frequency_cm-1": 32, "speed_km_per_s": 4.4, "lifetime_ps": 58, "percent_of_heat": 1.7}, {"branch": 3, "at": "q = (0, 0, 1/3)", "equivalent_wavevectors": 2, "frequency_cm-1": 10, "speed_km_per_s": 2.4, "lifetime_ps": 880, "percent_of_heat": 1.6}, {"branch": 3, "at": "q = (0, 1/15, 1)", "equivalent_wavevectors": 6, "frequency_cm-1": 34, "speed_km_per_s": 3.9, "lifetime_ps": 71, "percent_of_heat": 1.1}, {"branch": 2, "at": "q = (1/15, 0, 0)", "equivalent_wavevectors": 6, "frequency_cm-1": 18, "speed_km_per_s": 2.6, "lifetime_ps": 86, "percent_of_heat": 1.1}, {"branch": 2, "at": "q = (1/15, 0, 1/3)", "equivalent_wavevectors": 6, "frequency_cm-1": 18, "speed_km_per_s": 2.5, "lifetime_ps": 110, "percent_of_heat": 1.1}], "heat_capacity_weighted_anharmonic_linewidth_percent_of_frequency": 0.98, "cubic_forces_at_classical_thermal_displacements_percent_of_harmonic": 15, "four_phonon_percent_of_heat_carrying_phonons_scattering": 4, "tunnelling_percent_of_conductivity": 0}, "ground_state": {"method": "r²SCAN+rVV10", "program": "dft", "energy_above_hull_meV_per_atom": 0, "magnetic_order": "ferromagnetic", "kind_of_order_is_decided_in_this_method": false}, "notes_on_the_results": {"notes": ["The conductivity would be 5% higher without four-phonon scattering, and 5% lower in the relaxation-time approximation.", "Our own correction for the longest sound waves, which phono3py's mesh samples poorly, gives 6% of the conductivity.", "By the fitted force constants, the lowest optical mode at Γ is 87 cm⁻¹, moving the atoms mostly perpendicular to c, with 78% of its kinetic energy on Yb and 20% on Cl; and the lowest mode of the waves that double the cell, at q = (0, 0, 3/2), is 14 cm⁻¹, moving the atoms mostly perpendicular to c, with 78% of its kinetic energy on Yb and 15% on Cl. Under 40 cm⁻¹ the fit can be off by tens of cm⁻¹, and can hide a weak instability. A mode can be low because its atoms are heavy, so these shares needn't show which atom is held most loosely.", "A separate calculation of its harmonic spectrum, by frozen waves, found no imaginary mode at its own wavevectors.", "The remaining notes are on the crystal's structure and ground state.", "Only estimates put some other structures of this formula higher, so one may still be lower. They rest partly on a stored DFT result in the DFT code's r²SCAN, shifted by a fit to the scale of the DFT code's r²SCAN+rVV10, and partly on a structure that a learned potential relaxed, and DFT didn't.", "The magnetic order is undecided, since the lowest states are too close to rank with confidence.", "The gap depends on the order: in r²SCAN+rVV10 and on the same k-points, another state, with opposed spins and no net moment, has a gap that is 0.08 eV wider."]}, "run_times": {"this_property": ["Drawing of randomly displaced supercells: 1 s on 4 vCPUs (AMD EPYC).", "r²SCAN+rVV10 single point, 128 runs (spin-polarised): from 10 s (18 atoms, 18 k-points) to 77 s (30 atoms, 36 k-points) on 16 vCPUs (AMD EPYC), summing to 49 min.", "PBEsol+U single point, 4 runs (6 atoms, spin-polarised): from 5 s (64 k-points, light settings) to 8 s (100 k-points) on 4 vCPUs (AMD EPYC), summing to 25 s.", "PBEsol+U search for the lowest filling of the orbitals, 2 runs (6 atoms, 25 k-points, spin-polarised, light settings): 4 to 16 s each on 4 vCPUs (AMD EPYC).", "PBEsol+U relaxation, 2 runs (6 atoms, spin-polarised): 31 s (432 k-points, 2 steps) and 68 s (100 k-points, 15 steps) on 4 vCPUs (AMD EPYC).", "PBEsol+U single point with band energies, 2 runs (6 atoms, 432 k-points, spin-polarised): 15 s (bands at 15 k-points) and 21 s (bands at 83 k-points) on 4 vCPUs (AMD EPYC).", "PBEsol+U DFPT permittivity and Born charges with their ground state (6 atoms, 169 k-points, spin-polarised): 74 s on 16 vCPUs (AMD EPYC).", "phono3py and FourPhonon, phonon Boltzmann transport with three-phonon scattering and randomly sampled four-phonon processes, after a fit of force constants to given forces (6 atoms, 2,025 three-phonon q-points): 2.9 min on 16 vCPUs (AMD EPYC).", "Together these used 14 vCPU-hours."]}}